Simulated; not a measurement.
{"formula": "Sr2ZnSn2OS6", "space_group": "P-42_1m", "property": "relaxed structure and ground state", "method": {"name": "optB88-vdW", "program": "VASP 6.6.1", "in_general": "The crystal is relaxed with density functional theory in VASP, a plane-wave PAW code, using optB88-vdW, a nonlocal van der Waals functional, with spin. DFT starts from a learned potential's guess (PET-MAD or PET-OMat) where that lies near the starting structure, and from the starting structure too where the guess goes far. A few collinear magnetic orders are tried wherever a moment survives, and the relaxation keeps the starting symmetry unless such an order lowers it. All this is at 0 K, for perfectly ordered crystals, without zero-point energy, spin–orbit coupling or a Hubbard U. VASP gives the energies, forces and stresses, and our own optimiser moves the atoms and the cell, with the stress corrected for the finite cutoff."}, "structure": {"cell": {"a": 9.71, "c": 6.361}, "sites": [["Sr", "4e", 0.1557, 0.6557, 0.4898], ["Zn", "2a", 0, 0, 0], ["Sn", "4e", 0.3659, 0.8659, 0.9299], ["O", "2c", 0, 0.5, 0.2165], ["S", "4e", 0.3656, 0.8656, 0.3005], ["S", "8f", 0.0635, 0.1619, 0.255]], "relaxed_in": "optB88-vdW", "starting_structure": "a measured one from the Crystallography Open Database", "before_relaxation": {"space_group": "P-42_1m", "cell": {"a": 9.664, "c": 6.33}, "sites": [["Sr", "4e", 0.1571, 0.6571, 0.4916], ["Zn", "2a", 0, 0, 0], ["Sn", "4e", 0.3664, 0.8664, 0.9294], ["O", "2c", 0, 0.5, 0.2106], ["S", "4e", 0.366, 0.866, 0.296], ["S", "8f", 0.0637, 0.1642, 0.2521]]}}, "values": {"volume_Å3_per_atom": 24.99, "density_g_per_cm3": 3.8, "formation_energy_eV_per_atom": -1.34, "band_gap_eV": 1.79, "least_direct_gap_eV": 1.82, "magnetic_order": "none"}, "measured": ["The calculation began from the structure of COD 1566786 (Cheng et al., Chemical Science, 2022, doi:10.1039/D2SC00099G)."], "notes_on_the_results": {"notes": ["Relaxed Sr₂ZnSn₂OS₆: space group P-42_1m, 24 atoms in the primitive cell, 24.99 Å³ per atom, 3.80 g/cm³", "Neighbours: Sr has 1 O at 2.76 Å and 7 S (3 at 3.12, 2 at 3.15 and 2 at 3.17 Å). Zn has 4 S at 2.34 Å [ZnS₄ tetrahedron, angles 92 to 119°]. Sn has 1 O at 2.06 Å and 3 S (1 at 2.36 and 2 at 2.40 Å) [SnOS₃ tetrahedron, angles 97 to 119°]. O has 2 Sn at 2.06 Å (126° apart) and 2 Sr at 2.76 Å. S1 has 1 Sn at 2.36 Å and 3 Sr at 3.12 Å. S2 has 1 Zn at 2.34 Å, 1 Sn at 2.40 Å (Zn–S–Sn 107°) and 2 Sr at 3.15 and 3.17 Å. The shortest Sn–Sn distance is 3.68 Å, Zn–Sn 3.81 Å and Sr–Sn 3.88 Å.", "Formation energy: −1.340 eV per atom, from fcc Sr (space group Fm-3m), hcp Zn (space group P6_3/mmc), grey Sn (space group Fd-3m), O₂ molecules and orthorhombic S₈ (space group Fddd).", "Magnetism: no moments survive from a start with parallel spins.", "Band gap (optB88-vdW): 1.79 eV, indirect, from M to Γ. The least direct gap is 1.82 eV, at Γ."]}, "run_times": {"this_calculation": ["The learned potential PET-MAD, first guess at the structure, which DFT may not use (24 atoms): 14 s on 4 vCPUs (AMD EPYC).", "VASP, optB88-vdW single point, 2 runs (24 atoms): 3.8 min (8 k-points, spin-polarised, light settings) and 4.1 min (45 k-points) on 32 vCPUs (AMD EPYC).", "The learned potential PET-OMat, finite-difference Hessian to precondition DFT's relaxation (24 atoms): 10 s on 4 vCPUs (AMD EPYC).", "VASP, optB88-vdW relaxation (24 atoms, 8 k-points, 3 steps): 8.1 min on 32 vCPUs (AMD EPYC).", "VASP, optB88-vdW single point with band energies (24 atoms, 16 k-points, bands at 50 k-points): 13 min on 32 vCPUs (AMD EPYC).", "Together these used 15 vCPU-hours."]}}